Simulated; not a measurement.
{"formula": "CaVOS2", "space_group": "C2/m", "property": "orbital make-up of the electronic states", "method": {"name": "r²SCAN, with Löwdin's projections of the states", "program": "our DFT code", "known_error": "In our tests on 61 crystals, our DFT code and VASP agreed within 0.05 eV on a centre and 1 point on a share nine times in ten, but another choice of orbitals often changes a share by 10 to 60% of itself, and typically moves a centre by 0.1 eV, or by 0.3 for an early metal's d and 0.7 for a metal's p."}, "notes": ["Our DFT code projects the states on free atoms' orbitals, made orthogonal by Löwdin's method, and our own script averages over energy, so counts and shares are approximate.", "A shell's centre is the mean energy of the middle 80% of its filled states, over all its element's atoms, and its marks are the means around their 10% and 90% points. Its count includes its share of the bonds, so a formally empty shell has one too.", "What a shell has below the lowest energy that is counted, as in the 2s bands of N, O and F, is left out, so its count can be short.", "Energies are from the Fermi level, and states are counted down to −12 eV. A shell may have gaps between its marks, so its centre is a mean and needn't be a level. Weight in a distant band can pull a mark far out, and the centre too.", "Densities of states are of both spins, and are converged to about 5%, except beside narrow peaks and in dips. Those at the Fermi level are averaged over about 0.1 eV, so beside a steep edge they take in its tail.", "The rest of the states lies in shells that aren't named, such as most elements' outer s, or in no orbital, as between the atoms. Most metals' empty p shells aren't projected on, so their neighbours' counts and shares take in part of that weight.", "The empty d shell of Ca is projected on for the shares, and not for the counts.", "The d shell of Ca is wide enough to take in part of the neighbours' states, so its weight at the Fermi level can be too high.", "The remaining notes are on the crystal's structure and ground state.", "Without a U, r²SCAN can turn an insulating sulfide or selenide with moments into a metal, as r²SCAN did GaV₄S₈ in our tests, though most such metals had no gap in HSE06 either.", "r²SCAN can give a metal moments that are too large, or that the real one lacks, and can choose the wrong order."], "caution": "The crystal's structure or ground state is in some doubt; see the notes after the results.", "values": {"filled_shells": {"V 3d": {"electrons_per_atom": 3.3, "centre_eV": -2.71, "lower_mark_eV": -4.9, "upper_mark_eV": -0.3}, "O 2p": {"electrons_per_atom": 5.1, "centre_eV": -3.73, "lower_mark_eV": -5.2, "upper_mark_eV": -2.0}, "S 3p": {"electrons_per_atom": 4.8, "centre_eV": -2.86, "lower_mark_eV": -4.8, "upper_mark_eV": -1.0}}, "states_at_the_fermi_level_per_eV_per_atom": 0.13, "mean_states_per_eV_per_atom_in_ranges_from_the_fermi_level": {"−1.5 to 0 eV": 0.43, "−0.3 to 0 eV": 0.36, "0 to 0.3 eV": 0.16, "0 to 1.5 eV": 0.33}, "shares_at_the_fermi_level_percent": {"S 3p": 47, "V 3d": 46, "O 2p": 2, "Ca 3d": 1, "the rest": 3}, "states_at_the_fermi_level_per_eV_per_atom_of_its_element": {"Ca 3d": 0.008, "V 3d": 0.3, "O 2p": 0.015, "S 3p": 0.16}}, "structure": {"cell": {"a": 11.336, "b": 3.508, "c": 8.131, "beta": 90.75}, "sites": [["Ca", "4i", 0.2373, 0, 0.3032], ["V", "2a", 0, 0, 0], ["V", "2d", 0, 0.5, 0.5], ["O", "4i", 0.3479, 0, 0.5569], ["S", "4i", 0.0494, 0, 0.7068], ["S", "4i", 0.3615, 0, 0.9594]], "relaxed_in": "r²SCAN", "starting_structure": "a calculated one, made by putting other elements into a structure from the Materials Project or the Crystallography Open Database and relaxing it with the learned potential PET-OMat"}, "ground_state": {"method": "r²SCAN", "program": "our DFT code", "energy_above_hull_meV_per_atom": 77, "magnetic_order": "ferrimagnetic", "kind_of_order_is_decided_in_this_method": false}, "notes_on_the_results": {"notes": ["Within 1.5 eV of the Fermi level the density of states, per eV and atom and averaged over about 0.1 eV, is highest (1.06) at +1.45 eV. Within 1.5 eV of the Fermi level it is lowest (0.066) at +0.95 eV.", "The remaining notes are on the crystal's structure and ground state.", "The magnetic order is undecided, since the spins alternate along one site's chains and are parallel along the other's, and no run tried that with the parallel chains opposed to each other, which would cancel the net moment.", "In its magnetic order, a distortion strains the crystal by up to 0.4% and shifts atoms by up to 0.04 Å, which is averaged out in the structure that is given."]}, "run_times": {"this_property": ["Our DFT code, r²SCAN single point with density of states, 2 runs (20 atoms, 180 k-points, 1,056-point k-mesh for the density of states, spin-polarised): 19 to 28 min each on 16 vCPUs (Intel Xeon).", "Of these, the runs added for the analysis of the shells (methods run: r²SCAN) used 7.5 vCPU-hours.", "Of these, the runs added for the analysis of the Fermi level (methods run: r²SCAN) used 5.1 vCPU-hours.", "A calculation may also rest on runs that weren't added for it."]}}